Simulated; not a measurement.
{"formula": "Ba2InPaO6", "space_group": "Fm-3m", "property": "orbital make-up of the electronic states", "method": {"name": "r²SCAN, with Löwdin's projections of the states", "program": "our DFT code", "known_error": "In our tests on 61 crystals, our DFT code and VASP agreed within 0.05 eV on a centre and 1 point on a share nine times in ten, but another choice of orbitals often changes a share by 10 to 60% of itself, and typically moves a centre by 0.1 eV, or by 0.3 for an early metal's d and 0.7 for a metal's p."}, "notes": ["Our DFT code projects the states on free atoms' orbitals, made orthogonal by Löwdin's method, and our own script averages over energy, so counts and shares are approximate.", "A shell's centre is the mean energy of the middle 80% of its filled states, over all its element's atoms, and its marks are the means around their 10% and 90% points. Its count includes its share of the bonds, so a formally empty shell has one too.", "What a shell has below the lowest energy that is counted, as in the 2s bands of N, O and F, is left out, so its count can be short.", "Energies are from the valence-band top, and states are counted down to −12 eV, or −17 for Ba 5p and In 5s. A shell may have gaps between its marks, so its centre is a mean and needn't be a level. Weight in a distant band can pull a mark far out, and the centre too.", "In reality the 5f states of Pa are much changed by spin–orbit coupling and by correlation, which are left out, so their figures are only a rough guide.", "The shares of the highest filled and the lowest empty state are means over any states that are degenerate with them. Those within 0.3 eV can differ, since a flatter band nearby can outweigh that state.", "The rest of the states lies in shells that aren't named, such as most elements' outer s, or in no orbital, as between the atoms. Most metals' empty p shells aren't projected on, so their neighbours' counts and shares take in part of that weight.", "The empty d shell of Ba is projected on for the shares, and not for the counts.", "The d shells of Ba and Pa are wide enough to take in part of the neighbours' states, so their weight in the filled states can be too high.", "These states are calculated without spin–orbit coupling, which would split Ba 5p and In 5p.", "The remaining notes are on the crystal's structure and ground state.", "Few compounds of Pa have been made, so a missing competing phase is likelier than usual.", "Where empty 5f levels set the gap, that in r²SCAN can be far narrower than a hybrid functional's, and we haven't tested it against measurement.", "With spin–orbit coupling a gap in r²SCAN is usually too narrow, so it needn't be nearer the real one than the gap without."], "structure": {"cell": {"a": 8.638}, "sites": [["Ba", "8c", 0.25, 0.25, 0.25], ["In", "4a", 0, 0, 0], ["Pa", "4b", 0.5, 0.5, 0.5], ["O", "24e", 0.2499, 0, 0]], "relaxed_in": "r²SCAN", "starting_structure": "a calculated one from the Alexandria database"}, "values": {"filled_shells": {"Ba 5p": {"electrons_per_atom": 5.9, "centre_eV": -11.37, "lower_mark_eV": -11.5, "upper_mark_eV": -11.1}, "In 5s": {"electrons_per_atom": 0.6, "centre_eV": -4.87, "lower_mark_eV": -10.2, "upper_mark_eV": -3.0}, "In 5p": {"electrons_per_atom": 0.8, "centre_eV": -3.05, "lower_mark_eV": -5.5, "upper_mark_eV": -1.6}, "Pa 6d": {"electrons_per_atom": 1.8, "centre_eV": -2.88, "lower_mark_eV": -6.2, "upper_mark_eV": -2.1}, "Pa 5f": {"electrons_per_atom": 1.6, "centre_eV": -1.74, "lower_mark_eV": -3.0, "upper_mark_eV": -0.7}, "O 2p": {"electrons_per_atom": 4.9, "centre_eV": -1.84, "lower_mark_eV": -3.6, "upper_mark_eV": -0.5}}, "shares_within_0.3_eV_of_the_valence_band_top_percent": {"O 2p": 83, "Pa 5f": 6, "Ba 5d": 1, "the rest": 10}, "shares_within_0.3_eV_of_the_conduction_band_bottom_percent": {"Pa 5f": 96, "Ba 5d": 3, "the rest": 1}, "shares_of_the_highest_filled_state_percent": {"O 2p": 82, "Pa 5f": 8, "the rest": 10}, "shares_of_the_lowest_empty_state_percent": {"Pa 5f": 95, "Ba 5d": 5}}, "ground_state": {"method": "r²SCAN", "program": "our DFT code", "energy_above_hull_meV_per_atom": 0, "magnetic_order": "none"}, "notes_on_the_results": {"notes": ["The highest energy at which Ba 5p holds most of the states is −11.19 eV, and the next band begins 5.65 eV above that."]}, "run_times": {"this_property": ["Our DFT code, r²SCAN single point with density of states, 2 runs (10 atoms, 5×5×5 k-mesh, 11×11×11 k-mesh for the density of states): 6 to 8 s each on 16 vCPUs.", "Of these, the runs added for the analysis of the shells (methods run: r²SCAN) used 2.1 vCPU-minutes.", "Of these, the runs added for the analysis of the band edges (methods run: r²SCAN) used 96 vCPU-seconds.", "A calculation may also rest on runs that weren't added for it."]}}